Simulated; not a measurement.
{"film": "amorphous In–Ga–Zn oxide (In:Ga:Zn = 3:1:1)", "defect": "one H in an oxygen vacancy", "method": "Plane-wave PAW DFT in VASP 6.6.1, with the potentials In_d, Ga_d_GW, Zn, O and H, at 450 eV, in a periodic amorphous cell of about 72 metal atoms, made self-consistent at the one k-point (¼, ¼, ¼). Each run begins with a rough one in PBEsol, which in a charged cell gives a BRMIX warning, as it starts from neutral atoms. Every run is a single point at a structure that r²SCAN relaxed in our DFT code, in a cell that a learned potential had quenched. A defect's structure is a minimum from a search about one site. It needn't be the lowest there, nor its charge the stable one. The cell has one defect for about 100 O, and a uniform background cancels any charge. Its O are matched to the perfect film's by the least movement, which also names any vacant site, and a distance from the defect is from the nearest of that site and its H. r²SCAN and LAK are meta-GGAs, and HSE06 is a screened hybrid. A shift is a core electron's binding energy, as XPS sees it, less its element's mean in the perfect cell. An initial-state shift has no hole, and is that of the depth of r²SCAN's 1s level, for the metals too. A shift with the hole comes from the cost in total energy of taking an electron from one atom's O 1s, In 3d, Ga 2p or Zn 2p shell and out of the cell, while the valence electrons relax, without spin, and the atoms and the other core electrons are held. That cost less the 1s level's depth is set against its mean over eight O, or two atoms of that metal, drawn at random from the perfect cell, and the difference is added to the initial-state shift. A defect's cell is aligned with the perfect one on the levels of the half of the atoms that lie furthest from the defect. The atoms described are any hydroxyl's O, the nearest metal to any H on metal and, where electrons are trapped, the nearby metal or pair of metals whose spheres gain most s electrons in r²SCAN. Beside an H, those must also match the metals that hold the electrons in our DFT code. If that leaves no O or no metal, the most changed one is added, which is that within 4 Å whose 1s level the defect moves most, up or down. In, Ga and Zn count as bonded to O within 2.65, 2.35 and 2.5 Å, and to H within 2.45, 2.2 and 2.25, and H to O within 1.3.", "film's_making": "The film is modelled by 8 cubic, periodic and stoichiometric cells of 168 atoms, with no surface and no hydrogen of their own. A learned potential cooled each from a melt, at 10 K/ps from 1,900 to 700 K, at no pressure. r²SCAN relaxed the cells to zero pressure, though a cube keeps a shear stress of about 1 GPa, and aged them: it put a vacancy (neutral, and +2) or a proton at each O, or a hydride beside each metal atom, relaxed, undid that and relaxed again, and kept any form that was over 0.04 eV lower with no O–O or metal–metal bond. A wider search can still find lower ones. A sputtered or ALD film isn't made so, and its structure may differ.", "known_errors": "An initial-state shift can have the wrong sign beside a defect: in our first 450 or so defects, r²SCAN's hole added 0.4 to 1.0 eV at a hydroxyl, and took 0.3 to 1.0 eV from a metal with trapped electrons, 0.2 ± 0.1 from a hydride's metal and 0.1 ± 0.2 from an O beside a vacancy. Beside a charged defect that was alone, with no free carriers, the shifts would be roughly 0.2 eV higher for each positive charge and lower for each negative one, which can be 100% of them, and that isn't added. The few drawn atoms leave the zero of the shifts with a hole unsure by about 0.04 eV, or 8% of a shift of 0.5 eV. In five defects' cells, a cutoff of 600 eV or four k-points moved r²SCAN's shifts by at most 0.01 eV, or 2% of their mean size. Between gases, such shifts were within about 5% of those of PySCF with all electrons, though each metal had only two or three gases. No larger cell was tried, and no second code has repeated a film.", "lab_check": "Against hydroxyls' measured O 1s shifts in eight crystalline hydroxides and oxyhydroxides, r²SCAN's were 14% (0.16 eV) off on average, mostly too small, which passes our bar of 25%. LAK's and HSE06's were 12% off. In amorphous InGaZnO₄, ZnGa₂O₄ and ZnAl₂O₄, seven separations of O 1s from a metal's line, less the same in that metal's own oxide, were 92% (0.23 eV) off in r²SCAN, which misses that bar, though the sources themselves scatter by 0.1 to 0.3 eV. The shifts of metal–metal bonds in GaSe and InSe had the right sign and were 33% too small, but are too few for a test. No shift at a vacancy or a hydride was checked.", "series": "XPS shifts: single H atoms in oxygen vacancies in amorphous In–Ga–Zn oxide (In:Ga:Zn = 3:1:1)", "cell": {"name": "cell 3, site 71", "atoms_with_no_defect": "In42 Ga14 Zn14 O98", "side_Å": 13.0, "film's_density_g/cm³": 6.27}, "charge": "+1", "hydrogen_is": "H on metal", "metals_about_the_vacant_site_in_the_perfect_film": "In2GaZn", "atoms_within_4_Å_of_the_defect_or_described_below,_by_their_numbers_in_this_cell,_xyz_in_Å": "the vacant site: -0.41 -0.11 0.39; H 167: 0.00 0.00 0.00; Ga 48: -0.70 0.09 -1.43; In 30: 1.72 0.38 1.27; O 143: -2.18 -0.58 1.59; In 23: -1.47 1.27 2.14; Zn 60: -1.53 -2.29 1.17; O 102: 2.58 -0.60 -0.63; O 150: -0.90 2.61 0.60; O 108: -2.45 0.71 -1.37; O 96: 0.51 1.01 2.82; O 87: 0.39 1.01 -2.62; O 158: -0.94 -1.60 -2.17; O 112: 2.10 2.16 0.28; O 165: -0.12 -3.16 0.20; O 164: 1.71 -1.69 1.96; In 7: -3.75 -0.35 0.15; In 5: 2.11 -2.66 0.15; In 6: 2.93 1.29 -1.53; In 32: 0.62 3.52 -0.47; O 127: -3.59 1.66 0.90; O 81: -3.34 -2.44 0.03; In 1: -2.62 2.88 -0.53", "atoms": [{"line": "O 1s of atom 108", "is": "the most changed O within 4 Å", "neighbours_(and_how_many_O_each_metal_has)": "Ga at 1.85 Å (3 O), Zn at 2.03 Å (5 O), In at 2.26 Å (6 O), In at 2.33 Å (5 O)", "from_the_defect_Å": 2.81, "in_the_perfect_film": "Ga at 1.84 Å (4 O), Zn at 1.97 Å (4 O), In at 2.21 Å (6 O)", "moved_from_there_Å": 0.33, "initial-state_shift_in_r²SCAN_eV": 0.06, "of_which_the_change_from_the_perfect_film_eV": 0.47, "shift_with_the_hole_eV": {"r²SCAN": 0.11, "LAK": 0.13, "HSE06": 0.08}}, {"line": "Ga 2p of atom 48", "is": "the nearest metal to an H on metal", "neighbours": "O at 1.85, 1.85 and 1.86 Å; H at 1.59 Å; nearest metal Ga at 3.22 Å", "from_the_defect_Å": 1.59, "in_the_perfect_film": "O at 1.84, 1.84, 1.87 and 1.89 Å; nearest metal Zn at 3.08 Å", "moved_from_there_Å": 0.23, "initial-state_shift_in_r²SCAN_eV": 0.21, "of_which_the_change_from_the_perfect_film_eV": 0.34, "shift_with_the_hole_eV": {"r²SCAN": 0.01, "LAK": 0.02, "HSE06": 0.01}}], "other_atoms_within_4_Å": {"columns": "the atom (and its neighbours), its distance from the defect in Å, its initial-state shift in r²SCAN, and the change in that from the perfect film, in eV", "rows": ["In 30 (5 O and 1 H, was 6 O) 2.17 0.13 0.48", "O 143 (In2Zn, was In2GaZn) 2.18 -0.56 -0.33", "In 23 (5 O, was 6 O) 2.47 -0.28 0.04", "Zn 60 (4 O) 2.57 0.11 0.06", "O 102 (In4) 2.72 -0.08 0.11", "O 150 (In3) 2.77 -0.09 0.15", "O 96 (In3) 2.83 -0.16 0.33", "O 87 (In2Ga) 2.83 0.21 -0.05", "O 158 (InGa2) 2.85 0.28 0.10", "O 112 (In3Zn) 3.03 0.15 0.13", "O 165 (In2Zn2) 3.07 0.13 0.14", "O 164 (In4) 3.08 0.21 0.13", "In 7 (6 O) 3.35 0.00 -0.07", "In 5 (6 O) 3.40 0.00 0.07", "In 6 (5 O) 3.55 0.20 0.20", "In 32 (5 O) 3.61 0.17 -0.02", "O 127 (In4) 3.67 -0.09 0.07", "O 81 (In2GaZn) 3.76 0.24 0.02", "In 1 (5 O) 3.83 -0.07 0.27"]}, "initial-state_shifts_in_r²SCAN_of_the_cell's_97_O": {"mean_change_from_the_perfect_film_of_the_12_within_4_Å_eV": 0.11, "greatest_eV": {"here": 0.99, "at_the_same_sites_in_the_perfect_film": 0.94}, "number_over_+0.8_eV": {"here": 2, "at_the_same_sites_in_the_perfect_film": 3}}, "rough_addition_to_the_shifts_beside_the_defect_if_it_were_alone,_with_no_background_or_free_carriers,_as_a_point_charge_in_the_film's_calculated_static_permittivity_eV": 0.18, "mean_seconds_for_one_hole_on_16_vCPUs,_with_the_last_two_starting_from_r²SCAN's_orbitals": {"the start in PBEsol": 274, "r²SCAN": 504, "LAK": 622, "HSE06": 2843}, "run_times": ["r²SCAN ground state, with core levels and field gradients, in VASP, 2 runs (168 atoms): 531 to 590 s each on 16 vCPUs (Intel Xeon).", "single points with a core hole in r²SCAN, then LAK, then HSE06, in VASP, 2 runs (168 atoms): 2,658 to 5,831 s each on 16 vCPUs (AMD EPYC, Intel Xeon).", "LAK ground state, with core levels and field gradients, in VASP (168 atoms): 848 s on 16 vCPUs (AMD EPYC).", "HSE06 ground state, with core levels and field gradients, in VASP (168 atoms): 4,258 s on 16 vCPUs (AMD EPYC)."]}